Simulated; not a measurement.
{"formula": "C14H12FeN2O6", "space_group": "C2/c", "property": "orbital make-up of the electronic states", "method": {"name": "r²SCAN+rVV10, with Löwdin's projections of the states", "program": "our DFT code", "known_error": "In our tests on 61 crystals, our DFT code and VASP agreed within 0.05 eV on a centre and 1 point on a share nine times in ten, but another choice of orbitals often changes a share by 10 to 60% of itself, and typically moves a centre by 0.1 eV, or by 0.3 for an early metal's d and 0.7 for a metal's p."}, "notes": ["Our DFT code projects the states on free atoms' orbitals, made orthogonal by Löwdin's method, and our own script averages over energy, so counts and shares are approximate.", "A shell's centre is the mean energy of the middle 80% of its filled states, over all its element's atoms, and its marks are the means around their 10% and 90% points. Its count includes its share of the bonds, so a formally empty shell has one too.", "Energies are from the valence-band top, and states are counted down to −12 eV. A shell may have gaps between its marks, so its centre is a mean and needn't be a level. Weight in a distant band can pull a mark far out, and the centre too.", "The shares of the highest filled and the lowest empty state are means over any states that are degenerate with them. Those within 0.3 eV can differ, since a flatter band nearby can outweigh that state.", "The rest of the states lies in shells that aren't named, such as most elements' outer s, or in no orbital, as between the atoms. Most metals' empty p shells aren't projected on, so their neighbours' counts and shares take in part of that weight.", "The remaining notes are on the crystal's structure and ground state.", "Without a U, the gap in r²SCAN+rVV10 of a compound with moments on an open d shell can be several times too narrow.", "r²SCAN+rVV10 can choose the wrong magnetic order, or give one to a crystal that really has none."], "caution": "Some of these results are doubtful; see the notes after them.", "structure": {"cell": {"a": 21.542, "b": 4.922, "c": 12.485, "beta": 92.19}, "sites": [["N", "8f", 0.0922, 0.0598, 0.4307], ["H", "8f", 0.057, 0.3706, 0.3371], ["H", "8f", 0.0897, 0.2766, 0.7563], ["H", "8f", 0.1233, 0.2241, 0.6317], ["H", "8f", 0.1358, 0.2472, 0.0177], ["H", "8f", 0.2329, 0.23, 0.9154], ["H", "8f", 0.2413, 0.1063, 0.2675], ["Fe", "4a", 0, 0, 0], ["C", "8f", 0.0482, 0.5055, 0.627], ["C", "8f", 0.0967, 0.2406, 0.351], ["C", "8f", 0.1048, 0.3792, 0.684], ["C", "8f", 0.1408, 0.1051, 0.9526], ["C", "8f", 0.1491, 0.2614, 0.2898], ["C", "8f", 0.1949, 0.0926, 0.8959], ["C", "8f", 0.1997, 0.0926, 0.3131], ["O", "8f", 0.0062, 0.3411, 0.5988], ["O", "8f", 0.0461, 0.2405, 0.1147], ["O", "8f", 0.1546, 0.4376, 0.2074]], "relaxed_in": "r²SCAN+rVV10", "starting_structure": "a measured one from the Crystallography Open Database"}, "values": {"filled_shells": {"N 2p": {"electrons_per_atom": 3.2, "centre_eV": -6.06, "lower_mark_eV": -9.6, "upper_mark_eV": -3.6}, "H 1s": {"electrons_per_atom": 0.6, "centre_eV": -7.75, "lower_mark_eV": -10.3, "upper_mark_eV": -5.1}, "Fe 3d": {"electrons_per_atom": 6.1, "centre_eV": -3.2, "lower_mark_eV": -6.1, "upper_mark_eV": -0.4}, "C 2p": {"electrons_per_atom": 2.4, "centre_eV": -7.13, "lower_mark_eV": -10.3, "upper_mark_eV": -3.4}, "O 2p": {"electrons_per_atom": 4.5, "centre_eV": -6.01, "lower_mark_eV": -10.0, "upper_mark_eV": -3.0}}, "shares_within_0.3_eV_of_the_valence_band_top_percent": {"Fe 3d": 84, "C 2p": 11, "O 2p": 2, "N 2p": 1, "the rest": 1}, "shares_within_0.3_eV_of_the_conduction_band_bottom_percent": {"C 2p": 41, "Fe 3d": 37, "N 2p": 15, "O 2p": 2, "H 1s": 1, "the rest": 4}, "shares_of_the_highest_filled_state_percent": {"Fe 3d": 86, "C 2p": 10, "O 2p": 2, "N 2p": 1, "the rest": 1}, "shares_of_the_lowest_empty_state_percent": {"C 2p": 64, "N 2p": 27, "O 2p": 1, "H 1s": 1, "Fe 3d": 1, "the rest": 6}}, "ground_state": {"method": "r²SCAN+rVV10", "program": "our DFT code", "energy_above_hull_meV_per_atom": 247, "magnetic_order": "antiferromagnetic"}, "notes_on_the_results": {"notes": ["What a shell has below the lowest energy that is counted, as in the 2s bands of N, O and F, is left out, so its count can be short. That limit may run through a band here, so the marks and centres of H 1s and C 2p may depend on it."]}, "run_times": {"this_property": ["Our DFT code, r²SCAN+rVV10 single point with density of states (140 atoms, 3×3×3 k-mesh, 180-point k-mesh for the density of states, spin-polarised): 25 min on 16 vCPUs (AMD EPYC)."]}}